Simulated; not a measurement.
{"formula": "Hf2Ni2Pt", "space_group": "P4/mbm", "property": "plasma frequency and Fermi velocity", "method": {"name": "r²SCAN", "program": "The DFT code and BoltzTraP2 26.3.1", "known_error": "In our tests on 28 metals, its plasma frequencies missed the measured ones by 13% in the median and were mostly too high, most of all in the magnets Fe and FeSn, at 1.7 and 2.6 times the measured."}, "notes": ["BoltzTraP2 interpolated the bands from 868 irreducible k-points. The sums over the Fermi surface are at 300 K, without spin–orbit coupling. The plasma frequency is Drude's, unscreened. All electrons are taken to have one mean free path λ, which isn't calculated. Correlations that make electrons heavier are left out."], "values": {"plasma_frequency_eV": 4.25, "rms_fermi_velocity_1e5_m_per_s": 3.88, "resistivity_times_mean_free_path_1e-16_ohm_m2": 11.3, "lowest_plasma_frequency_eV": 3.49, "highest_plasma_frequency_eV": 5.46, "resistivity_times_mean_free_path_along_best_axis_1e-16_ohm_m2": 7.59, "resistivity_times_mean_free_path_along_worst_axis_1e-16_ohm_m2": 14.9}, "structure": {"cell": {"a": 6.876, "c": 3.251}, "sites": [["Hf", "4g", 0.1764, 0.6764, 0], ["Ni", "4h", 0.3758, 0.8758, 0.5], ["Pt", "2b", 0, 0, 0.5]], "relaxed_in": "r²SCAN", "starting_structure": "a calculated one from the Alexandria database"}, "ground_state": {"method": "r²SCAN", "program": "dft", "energy_above_hull_meV_per_atom": 35, "magnetic_order": "none"}, "notes_on_the_results": {"notes": ["The plasma frequency is 3.49 eV in the ab plane and 5.46 along c, with a root mean square of 4.25. On their own k-mesh, these sums have 0.71 states per eV and atom at the Fermi level.", "The resistivity times λ is 14.9 × 10⁻¹⁶ Ω m² in the ab plane and 7.59 along c, with a harmonic mean of 11.3."]}, "run_times": {"this_property": ["r²SCAN single point with band energies (10 atoms, 300 k-points, bands at 60 k-points): 31 s on 4 vCPUs (Intel Xeon).", "r²SCAN single point with band energies, 6 runs (10 atoms, 300 k-points): from 12 s (bands at 140 k-points) to 62 s (bands at 320 k-points) on 16 vCPUs, summing to 3.1 min.", "BoltzTraP2, band interpolation and Boltzmann transport, 4 runs (10 atoms, 9 bands): from 4 s (60 irreducible k-points) to 8 s (868 irreducible k-points) on 4 vCPUs (AMD EPYC), summing to 22 s.", "Together these used 53 vCPU-minutes."]}}